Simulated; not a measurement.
{"formula": "La2TiPd4Sb3", "space_group": "P-4m2", "property": "plasma frequency and Fermi velocity", "method": {"name": "r²SCAN", "program": "The DFT code and BoltzTraP2 26.3.1", "known_error": "In our tests on 28 metals, its plasma frequencies missed the measured ones by 13% in the median and were mostly too high, most of all in the magnets Fe and FeSn, at 1.7 and 2.6 times the measured."}, "notes": ["BoltzTraP2 interpolated the bands from 105 irreducible k-points. The sums over the Fermi surface are at 300 K, without spin–orbit coupling. The plasma frequency is Drude's, unscreened. All electrons are taken to have one mean free path λ, which isn't calculated. Correlations that make electrons heavier are left out.", "These are the figures of the magnetic order that is given, and can change much with that order.", "The remaining notes are on the crystal's structure and ground state.", "r²SCAN can give a metal moments that are too large, or that the real one lacks, and can choose the wrong order."], "structure": {"cell": {"a": 4.493, "c": 10.977}, "sites": [["La", "2g", 0, 0.5, 0.2633], ["Ti", "1a", 0, 0, 0], ["Pd", "1c", 0.5, 0.5, 0.5], ["Pd", "1d", 0, 0, 0.5], ["Pd", "2g", 0, 0.5, 0.8739], ["Sb", "1b", 0.5, 0.5, 0], ["Sb", "2g", 0, 0.5, 0.6342]], "relaxed_in": "r²SCAN", "starting_structure": "a calculated one from the Alexandria database"}, "values": {"plasma_frequency_eV": 2.23, "rms_fermi_velocity_1e5_m_per_s": 3.15, "resistivity_times_mean_free_path_1e-16_ohm_m2": 34.2, "lowest_plasma_frequency_eV": 1.16, "highest_plasma_frequency_eV": 2.61, "resistivity_times_mean_free_path_along_best_axis_1e-16_ohm_m2": 25.4, "resistivity_times_mean_free_path_along_worst_axis_1e-16_ohm_m2": 111, "spin_polarisation_of_current_percent": -12}, "ground_state": {"method": "r²SCAN", "program": "dft", "energy_above_hull_meV_per_atom": 93, "magnetic_order": "ferromagnetic"}, "notes_on_the_results": {"notes": ["The plasma frequency is 2.61 eV in the ab plane and 1.16 along c, with a root mean square of 2.23.", "The resistivity times λ is 25.4 × 10⁻¹⁶ Ω m² in the ab plane and 111 along c, with a harmonic mean of 34.2.", "The mean plasma frequency is 1.48 eV for the majority spin and 1.67 eV for the minority spin, which add in squares. In these sums the two spins have 0.21 and 0.21 states per eV and atom, with root-mean-square velocities of 2.97 and 3.32 × 10⁵ m/s. With one relaxation time, the current's spin polarisation is 12%, in favour of the minority spin."]}, "run_times": {"this_property": ["r²SCAN single point with band energies, 3 runs (10 atoms, 512 k-points, spin-polarised): from 19 s (bands at 50 k-points) to 49 s (bands at 320 k-points) on 16 vCPUs, summing to 1.9 min.", "BoltzTraP2, band interpolation and Boltzmann transport, 2 runs (10 atoms, 11 bands): 3 s (50 irreducible k-points) and 3 s (105 irreducible k-points) on 4 vCPUs (Intel Xeon).", "Together these used 31 vCPU-minutes."]}}